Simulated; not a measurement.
{"material": "amorphous SiO₂/largely crystalline HfO₂ with an oxide layer of 50% Ba and 50% W", "family": "dipole layers between amorphous silica and largely crystalline hafnia", "design": {"dopant": "Ba", "codopant": "W", "share": 50}, "added_cations_1e14_per_cm2": {"Ba": 3.63, "W": 3.63}, "method": "Learned potentials made this structure. NEP89 quenched the two films, and PET-MAD relaxed them, and then, with every mass set to 25 u, melted the middle of the stack at 5000 K, held it at 3200 K for 4.5 ps, cooled it to 1400 K in 9 ps and then to 100 K, and relaxed it. r²SCAN at 500 eV (PAW, Γ point, dipole correction) then relaxed it for up to 12 steps, towards 0.12 eV/Å. Atoms tagged 0 stayed where the potentials put them, and those tagged 2 moved as one body. The undoped stacks' and crystalline oxides' values were calculated beforehand in the DFT code, with the same PAW files. A threshold shift is the vacuum step of a blank, which is the same stack with a layer of HfO₂, less this stack's.", "check_against_measurements": "This method missed its check: for six elements, differences between mean shifts were 0.32 V off, where 0.25 was allowed and predicting no change gives 0.44. That supports a large change's direction, and not its size. The other quantities are unchecked. No measured shift was compared for Ba. No measured shift was compared for W.", "limits": "There is no silicon channel, gate metal or fixed charge, and the layer was put at the interface by hand. The potentials have no explicit long-range electrostatics. PET-MAD's energies favour large dipoles more than r²SCAN's do, so it probably exaggerates differences between layers. The slab's free faces can set its gap. The melt's height is fixed by an assumed volume for each oxide, which the added thickness mostly repeats.", "note": "This is one small glass. Its step scatters from glass to glass by 0.6 to 1.2 V, depending on the layer, so only the mean of many is a prediction. A state's shares are as the DFT code divides it among the atoms, and another division would give other shares.", "zero_of_the_shifts": "The blank only adds HfO₂ to HfO₂, which should shift nothing, yet its vacuum step lies 0.26 ± 0.05 V from that of the stack with no layer, for an unknown cause. So the zero of these shifts is unsure by about that much, and those from the blank were mostly more negative than the measured ones.", "threshold_shift_of_all_cells_V": {"mean": -0.804, "standard_error": 0.086, "cells": 128, "mean_from_the_stack_with_no_layer": -0.54}, "r2SCAN": {"vacuum_step_hafnia_less_silica_eV": -0.55, "slab_gap_eV": 3.284, "highest_filled_state_shares": {"O": 0.96, "Si": 0.0, "Hf": 0.04, "Ba": 0.0, "W": 0.0}, "lowest_empty_state_shares": {"O": 0.39, "Si": 0.0, "Hf": 0.08, "Ba": 0.02, "W": 0.51}, "threshold_shift_V": -0.864, "largest_force_left_eV_per_angstrom": 0.962, "dopants": {"Ba": {"effective_coordination_number": 5.83, "oxygen_bond_angstrom": 2.725, "share_of_its_oxygens_on_Si": 0.21, "share_of_its_oxygens_on_Hf": 0.42}, "W": {"effective_coordination_number": 4.49, "oxygen_bond_angstrom": 1.828, "share_of_its_oxygens_on_Si": 0.0, "share_of_its_oxygens_on_Hf": 0.65}}, "Si_O_Si_bridges": 47, "oxygens_on_one_Si": 2, "O_O_bonds": 0}, "structure_from_the_learned_potentials": {"cell_angstrom": [10.5, 10.5, 30.0], "elements": "O O O O O Si Si O Si Si Si O Si Si O O O Si O Si Si O O Si Si Si O O O O O Si O O O O O O O O Si O O O Si O O O O O O O O Si O O O Si Si O Si Si Si O Si O Si O O O O O Hf O O O Hf O Hf O O O O O O O Hf O O O Hf Hf O O O O Hf O O O O O O Hf Hf O Hf O Hf O O Hf O O Hf Hf O O Hf O Hf O Hf O Hf O Hf O O Hf O Hf O O Hf O O O O O O O Hf Hf O O Ba O O O O O O O Ba Ba O O O O W O Ba W W O O W", "tags": "101011000000111100101101001100010011001110100001010111001011010010110110211222221212112212212221212111111112222111222112211211122212121221211211111111111111111111111111", "positions_angstrom": [[10.183, 7.557, 10.815], [6.463, 9.793, 5.188], [8.895, 6.065, 12.484], [7.145, 3.904, 5.569], [6.464, 5.019, 12.469], [9.329, 0.839, 8.951], [5.062, 9.721, 6.026], [4.737, 3.018, 6.112], [2.286, 0.317, 6.106], [1.471, 7.931, 7.375], [6.609, 5.971, 8.462], [3.157, 4.156, 7.842], [2.488, 5.968, 11.417], [9.997, 5.998, 11.309], [1.254, 8.204, 8.935], [4.009, 5.417, 11.665], [5.326, 6.929, 8.087], [5.747, 4.28, 6.304], [1.463, 4.696, 19.047], [3.699, 2.698, 7.302], [0.459, 8.83, 10.161], [5.318, 3.464, 10.584], [3.79, 0.089, 5.47], [5.512, 4.956, 11.165], [8.681, 3.822, 6.137], [6.807, 9.943, 8.456], [9.986, 10.105, 9.825], [2.476, 7.402, 12.171], [4.597, 8.189, 5.917], [6.177, 4.528, 7.855], [0.676, 4.201, 8.481], [4.188, 2.444, 10.062], [8.748, 3.639, 7.757], [8.982, 10.395, 5.249], [0.964, 5.396, 11.812], [6.411, 5.803, 10.068], [1.889, 9.407, 6.818], [8.011, 6.479, 7.741], [9.75, 2.26, 9.711], [7.698, 0.744, 8.938], [2.167, 4.366, 9.073], [4.516, 2.015, 8.521], [5.017, 1.713, 13.545], [9.978, 0.842, 7.465], [9.97, 1.032, 5.85], [5.452, 10.163, 7.566], [8.366, 7.775, 5.426], [2.655, 3.151, 10.11], [2.732, 6.909, 7.123], [1.655, 9.514, 11.081], [0.962, 0.732, 5.242], [3.475, 9.996, 12.839], [4.052, 1.199, 11.076], [3.028, 8.864, 11.752], [9.45, 2.54, 5.49], [2.49, 1.681, 6.98], [6.689, 7.644, 12.102], [7.912, 9.303, 5.767], [5.963, 8.79, 11.216], [6.642, 9.0, 9.758], [9.066, 6.73, 6.481], [7.328, 6.367, 12.945], [4.341, 6.862, 6.777], [4.889, 5.607, 5.872], [4.734, 0.6, 12.51], [9.337, 5.275, 5.799], [9.719, 3.783, 9.049], [6.01, 10.175, 12.06], [0.046, 7.358, 6.811], [2.376, 5.797, 9.787], [9.413, 4.929, 10.176], [7.828, 9.237, 7.401], [9.592, 9.375, 23.272], [2.218, 3.362, 16.465], [3.992, 4.096, 19.105], [0.204, 0.626, 22.992], [6.923, 7.625, 24.363], [5.772, 2.375, 24.802], [4.332, 2.373, 23.282], [2.964, 9.367, 24.744], [5.702, 0.885, 19.578], [0.519, 5.876, 24.808], [0.288, 1.892, 18.307], [5.772, 5.879, 24.802], [4.293, 2.288, 21.225], [6.852, 2.862, 21.215], [6.924, 4.126, 24.368], [2.962, 5.87, 24.756], [5.751, 7.174, 19.052], [0.205, 4.124, 22.995], [9.589, 2.376, 23.274], [2.103, 8.695, 18.452], [2.926, 0.624, 22.797], [5.452, 4.123, 22.986], [2.963, 2.366, 24.761], [9.956, 9.455, 21.171], [9.59, 5.876, 23.271], [10.329, 8.426, 18.61], [0.52, 2.373, 24.812], [3.711, 1.527, 18.218], [1.95, 1.952, 20.285], [4.377, 5.849, 21.118], [8.899, 0.405, 19.203], [3.684, 0.537, 20.258], [8.283, 9.045, 18.614], [7.178, 9.53, 20.475], [10.264, 7.581, 20.528], [5.453, 7.622, 22.976], [4.335, 5.872, 23.281], [2.929, 7.611, 22.796], [8.211, 2.379, 24.74], [5.196, 3.975, 20.705], [3.918, 9.597, 18.554], [9.693, 5.73, 21.177], [1.672, 7.621, 24.381], [1.67, 4.12, 24.388], [8.18, 4.125, 22.783], [7.91, 7.372, 17.323], [2.966, 5.867, 19.469], [8.179, 0.63, 22.783], [6.92, 0.626, 24.365], [6.542, 1.615, 16.997], [0.268, 0.821, 20.2], [8.211, 9.376, 24.732], [2.156, 2.919, 18.523], [4.587, 10.334, 16.046], [7.438, 1.089, 20.563], [2.927, 4.113, 22.804], [0.521, 9.373, 24.809], [4.336, 9.372, 23.274], [9.155, 10.428, 16.639], [1.672, 0.621, 24.383], [7.996, 2.719, 19.087], [0.208, 7.626, 22.987], [8.549, 4.06, 20.564], [5.772, 9.375, 24.795], [8.212, 5.879, 24.735], [8.814, 3.21, 16.059], [8.182, 7.623, 22.78], [4.574, 9.279, 21.156], [9.542, 2.261, 21.135], [5.45, 0.625, 22.98], [8.809, 1.939, 17.475], [6.091, 7.964, 20.849], [8.845, 5.114, 18.666], [0.378, 0.402, 14.302], [1.37, 1.603, 12.252], [8.199, 7.452, 19.878], [4.222, 5.075, 15.121], [7.235, 6.434, 14.512], [4.37, 8.517, 10.895], [6.528, 9.58, 17.721], [1.528, 9.515, 16.619], [6.852, 5.207, 20.252], [9.511, 5.749, 15.891], [5.21, 7.578, 16.241], [3.075, 7.005, 17.859], [1.716, 7.352, 20.093], [6.412, 5.14, 17.266], [2.339, 3.468, 13.562], [0.044, 9.794, 15.632], [10.05, 8.282, 14.949], [6.333, 3.389, 14.996], [7.281, 6.053, 18.49], [5.233, 0.439, 17.552], [1.83, 10.041, 19.943], [1.444, 5.749, 15.013], [2.575, 4.412, 15.048]]}, "structure_after_r2SCAN": {"cell_angstrom": [10.5, 10.5, 30.0], "elements": "O O O O O Si Si O Si Si Si O Si Si O O O Si O Si Si O O Si Si Si O O O O O Si O O O O O O O O Si O O O Si O O O O O O O O Si O O O Si Si O Si Si Si O Si O Si O O O O O Hf O O O Hf O Hf O O O O O O O Hf O O O Hf Hf O O O O Hf O O O O O O Hf Hf O Hf O Hf O O Hf O O Hf Hf O O Hf O Hf O Hf O Hf O Hf O O Hf O Hf O O Hf O O O O O O O Hf Hf O O Ba O O O O O O O Ba Ba O O O O W O Ba W W O O W", "tags": "101011000000111100101101001100010011001110100001010111001011010010110110211222221212112212212221212111111112222111222112211211122212121221211211111111111111111111111111", "positions_angstrom": [[10.084, 7.552, 10.716], [6.463, 9.793, 5.188], [8.844, 6.106, 12.416], [7.145, 3.904, 5.569], [6.462, 5.027, 12.445], [9.33, 0.842, 8.96], [5.062, 9.721, 6.026], [4.737, 3.018, 6.112], [2.286, 0.317, 6.106], [1.471, 7.931, 7.375], [6.609, 5.971, 8.462], [3.157, 4.156, 7.842], [2.457, 5.836, 11.582], [9.925, 6.007, 11.234], [1.261, 8.187, 8.924], [4.05, 5.396, 11.661], [5.326, 6.929, 8.087], [5.747, 4.28, 6.304], [0.596, 5.59, 18.86], [3.699, 2.698, 7.302], [0.428, 8.808, 10.136], [5.314, 3.397, 10.618], [3.79, 0.089, 5.47], [5.512, 4.911, 11.14], [8.681, 3.822, 6.137], [6.807, 9.943, 8.456], [9.958, 10.065, 9.763], [2.5, 7.314, 12.297], [4.597, 8.189, 5.917], [6.177, 4.528, 7.855], [0.676, 4.201, 8.481], [4.156, 2.398, 10.071], [8.748, 3.639, 7.757], [8.982, 10.395, 5.249], [0.84, 5.412, 11.779], [6.414, 5.767, 10.052], [1.889, 9.407, 6.818], [8.011, 6.479, 7.741], [9.726, 2.254, 9.69], [7.692, 0.749, 8.911], [2.173, 4.344, 9.111], [4.516, 2.015, 8.521], [4.589, 1.743, 13.466], [9.978, 0.842, 7.465], [9.97, 1.032, 5.85], [5.452, 10.163, 7.566], [8.366, 7.775, 5.426], [2.669, 3.13, 10.123], [2.732, 6.909, 7.123], [1.602, 9.381, 11.106], [0.962, 0.732, 5.242], [3.403, 9.929, 12.89], [4.085, 1.064, 10.952], [2.957, 8.787, 11.791], [9.45, 2.54, 5.49], [2.49, 1.681, 6.98], [6.664, 7.656, 12.021], [7.912, 9.303, 5.767], [5.897, 8.824, 11.229], [6.577, 9.052, 9.773], [9.066, 6.73, 6.481], [7.306, 6.405, 12.863], [4.341, 6.862, 6.777], [4.889, 5.607, 5.872], [4.611, 0.57, 12.45], [9.337, 5.275, 5.799], [9.721, 3.762, 9.05], [5.939, 10.166, 12.165], [0.046, 7.358, 6.811], [2.37, 5.733, 9.904], [9.339, 4.929, 10.121], [7.828, 9.237, 7.401], [8.746, 10.275, 23.288], [1.658, 4.172, 16.278], [3.111, 4.984, 19.124], [-0.641, 1.525, 23.009], [6.078, 8.525, 24.379], [4.926, 3.275, 24.818], [3.487, 3.273, 23.299], [2.118, 10.267, 24.761], [4.861, 1.809, 19.578], [-0.326, 6.776, 24.824], [-0.51, 2.722, 18.279], [4.927, 6.778, 24.818], [3.44, 3.188, 21.234], [5.993, 3.761, 21.225], [6.078, 5.026, 24.384], [2.117, 6.77, 24.772], [4.919, 8.086, 19.045], [-0.64, 5.024, 23.012], [8.744, 3.276, 23.291], [1.238, 9.598, 18.55], [2.081, 1.524, 22.813], [4.607, 5.023, 23.002], [2.118, 3.266, 24.777], [9.094, 10.364, 21.188], [8.745, 6.776, 23.287], [9.487, 9.359, 18.645], [-0.325, 3.273, 24.828], [2.872, 2.447, 18.277], [1.086, 2.893, 20.269], [3.512, 6.751, 21.11], [8.061, 1.288, 19.254], [2.837, 1.447, 20.312], [7.419, 9.942, 18.629], [6.304, 10.429, 20.47], [9.388, 8.476, 20.586], [4.608, 8.522, 22.993], [3.489, 6.771, 23.298], [2.084, 8.511, 22.813], [7.365, 3.279, 24.756], [4.34, 4.878, 20.72], [3.065, 10.496, 18.542], [8.852, 6.617, 21.204], [0.826, 8.521, 24.398], [0.825, 5.02, 24.404], [7.334, 5.025, 22.799], [7.045, 8.256, 17.317], [2.07, 6.734, 19.486], [7.334, 1.529, 22.799], [6.075, 1.526, 24.382], [5.733, 2.576, 17.049], [-0.582, 1.716, 20.243], [7.366, 10.276, 24.749], [1.311, 3.79, 18.488], [3.639, 11.498, 16.091], [6.617, 1.986, 20.631], [2.082, 5.013, 22.82], [-0.324, 10.273, 24.825], [3.491, 10.272, 23.29], [8.273, 11.264, 16.725], [0.827, 1.521, 24.4], [7.196, 3.6, 19.134], [-0.638, 8.526, 23.004], [7.689, 4.966, 20.6], [4.927, 10.275, 24.812], [7.366, 6.779, 24.751], [8.135, 4.056, 16.156], [7.336, 8.523, 22.797], [3.736, 10.184, 21.156], [8.689, 3.146, 21.151], [4.605, 1.525, 22.997], [8.01, 2.783, 17.544], [5.241, 8.851, 20.876], [8.023, 6.04, 18.708], [-0.431, 1.088, 14.423], [2.035, 1.94, 13.841], [7.364, 8.357, 19.897], [3.645, 6.288, 15.507], [7.168, 6.509, 14.423], [4.313, 8.517, 10.926], [5.653, 10.533, 17.716], [0.732, 10.336, 16.669], [6.0, 6.115, 20.268], [9.043, 6.504, 16.192], [4.181, 8.711, 16.436], [2.189, 7.898, 17.908], [0.835, 8.214, 20.133], [5.63, 5.923, 17.339], [2.517, 4.62, 13.51], [-0.829, 10.55, 15.769], [9.186, 9.016, 15.141], [5.786, 4.39, 15.065], [6.444, 6.943, 18.496], [4.422, 1.444, 17.63], [0.995, 10.947, 20.019], [0.858, 6.627, 14.925], [2.146, 5.456, 15.092]]}, "run_times": ["melt and quench of 2 cells with the learned potential PET-MAD, 64 runs (168 atoms): 2,217 to 6,016 s each on 4 vCPUs (AMD EPYC, Intel Xeon).", "r²SCAN relaxation, 128 runs (168 atoms): 144 to 1,282 s each on 16 vCPUs (AMD EPYC, Intel Xeon).", "HSE06 single point, 4 runs (168 atoms): 447 to 1,241 s each on 16 vCPUs (AMD EPYC, Intel Xeon)."]}